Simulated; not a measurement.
{"material": "amorphous Al₂Zr₂O₇ on monolayer WSe₂", "family": "amorphous insulators on monolayer channels", "design": {"channel": "WSe2", "host": "Al", "guest": "Zr", "share": 0.5, "nitrogen": 0}, "what": "one periodic stack of amorphous Al₂Zr₂O₇ and monolayer WSe₂, with two interfaces", "formula": "Al24W12Zr24H8O88Se24", "method": "A stack is periodic, with one perfect trigonal prismatic sheet of 12 formula units between the two faces of a film of the insulator. The film was melted and quenched alone by the learned potential PET-MAD, with every mass set to 25 u, and four hydrogens on each face, which extra anions balance (two H₂O in an oxide). Restraints kept it within 21 Å, the anions apart, and each hydrogen on an anion near its face. That potential, with D3's dispersion, laid the sheet on the film and set the stack's height. Then r²SCAN+rVV10 relaxed its atoms for up to about eight steps at Γ, and r²SCAN at one other k-point lined up the sheet and the film's middle by the potentials at their atoms. The insulator's edges are medians over 6 cells of the glass alone, which PET-MAD quenched and r²SCAN relaxed. They are from PBE0 with 1/ε∞ of exact exchange, in one snapshot of PET-MAD's zero-point and 300 K vibrations. The sheet is cut from the 2H crystal, as r²SCAN+rVV10 relaxes that. Its edges are the free sheet's in HSE06, each moved as spin–orbit coupling moves r²SCAN's. The code is our DFT code, but for the crystal, the spin–orbit shifts and the glass's ε∞, which are VASP's.", "check_against_measurements": {"summary": "This method failed its check, against 20 barriers for holes by photoemission on MoS₂ and WS₂ of one or more layers. A change of insulator was 1.31 eV off (root mean square), where 0.5 was allowed and predicting no change gives 1.28. The values were 1.0 eV off, and the worst, one each of TiO₂ and ZnO, 2.5 eV. Three changes of channel on silica were 0.95 eV off, against 0.57. Six conduction edges by internal photoemission were from 0.4 eV too low to 1.4 eV too high. These figures are from before hydrogen was tethered to the anions in the melt. The channel's gap, which the barrier for electrons subtracts, is unchecked, as are the density, the permittivity and the bonds.", "properties": {}}, "caveats": ["The barriers rest on the dipoles of the film's faces, which the potential and the assumed amount of hydrogen set, and the standard errors leave that out. The potential feels no long-range field, and nothing keeps a film unpolarised. So a stack's barriers are for the film's middle, between faces whose own can differ by 2 eV. An insulator that is grown on a sheet may meet it quite differently, and its screening of the sheet's gap isn't included.", "A stack has a gap if r²SCAN gives it over 0.3 eV at its one k-point. The others are averaged in, and the mean is unsound if they are the majority.", "By our own rule, a cell is partly crystallised if its cations' strongest Bragg peak is over half a perfect crystal's. Glassy ones have 0.15 to 0.4 of it, and some lie between.", "The hybrid's gaps of these glasses can miss those of real films by about 2 eV either way. Silica's is 9.9 eV against a measured 8.9 (Afanas'ev and Stesmans, 2000).", "The quick quench leaves defects in some films, such as molecules of water, or silicon with under four anions."], "this_stack": {"electron_barrier_ev": 1.496, "hole_barrier_ev": 3.072, "r2scan_gap_at_one_k_point_ev": 2.267}, "mean_of_all_stacks": {"electron_barrier_ev": 1.216, "hole_barrier_ev": 3.355, "percent_with_a_gap": 100.0}, "partly_crystallised": false, "strongest_bragg_peak_of_the_cations": 0.199, "closest_pair_across_without_hydrogen": {"atoms": "Se–O", "angstrom": 2.91}, "hydrogens_on_no_anion": 0, "oxygens_with_two_or_more_hydrogens": 0, "quench_ps": 14.4, "structure_from_learned_potential": {"lattice_angstrom": [[11.424, 0.0, 0.0], [-5.712, 9.894, 0.0], [0.0, 0.0, 24.638]], "sites_fractional": [["W", 0.1676, 0.6659, 0.0643], ["Se", 0.8322, 0.3303, 0.9978], ["Se", 0.8341, 0.3316, 0.1322], ["W", 0.3341, 0.9982, 0.0646], ["Se", 0.0002, 0.6659, 0.998], ["Se", 0.0007, 0.665, 0.1324], ["W", 0.1678, 0.1644, 0.0637], ["Se", 0.8347, 0.8318, 0.9969], ["Se", 0.833, 0.8312, 0.1323], ["W", 0.3348, 0.4989, 0.0635], ["Se", 0.0002, 0.1646, 0.9969], ["Se", 0.0009, 0.1648, 0.1311], ["W", 0.5009, 0.8319, 0.0642], ["Se", 0.1666, 0.4982, 0.9969], ["Se", 0.1678, 0.4989, 0.1308], ["W", 0.5022, 0.3317, 0.0635], ["Se", 0.1671, 0.9971, 0.9969], ["Se", 0.1675, 0.9992, 0.1322], ["W", 0.6674, 0.6652, 0.0641], ["Se", 0.3344, 0.3315, 0.9961], ["Se", 0.3364, 0.3322, 0.1298], ["W", 0.833, 0.9972, 0.0644], ["Se", 0.5011, 0.6655, 0.9961], ["Se", 0.5001, 0.6645, 0.1313], ["W", 0.6663, 0.1639, 0.0651], ["Se", 0.3341, 0.8317, 0.9967], ["Se", 0.3341, 0.8313, 0.1319], ["W", 0.8334, 0.4982, 0.0647], ["Se", 0.501, 0.1638, 0.9967], ["Se", 0.5001, 0.1656, 0.1323], ["W", 0.0004, 0.8323, 0.0652], ["Se", 0.6688, 0.499, 0.9964], ["Se", 0.6666, 0.4983, 0.1319], ["W", 0.9999, 0.3314, 0.0642], ["Se", 0.6674, 0.9987, 0.9968], ["Se", 0.6669, 0.9973, 0.1323], ["O", 0.9069, 0.729, 0.2858], ["O", 0.4464, 0.089, 0.8042], ["Zr", 0.6028, 0.8628, 0.4875], ["O", 0.7762, 0.23, 0.8381], ["Zr", 0.3127, 0.3501, 0.4082], ["O", 0.6219, 0.3217, 0.7798], ["O", 0.7701, 0.6533, 0.7658], ["O", 0.6104, 0.9709, 0.5513], ["O", 0.4492, 0.8669, 0.6796], ["Al", 0.4387, 0.2325, 0.7736], ["O", 0.4225, 0.09, 0.2872], ["O", 0.6368, 0.3293, 0.5587], ["O", 0.4029, 0.7366, 0.4911], ["Al", 0.8125, 0.0645, 0.3235], ["Zr", 0.1035, 0.1068, 0.5368], ["O", 0.1064, 0.2487, 0.5886], ["Al", 0.6314, 0.0967, 0.387], ["O", 0.1957, 0.0113, 0.759], ["O", 0.6255, 0.9891, 0.3301], ["Al", 0.5027, 0.2373, 0.3338], ["Al", 0.2875, 0.7882, 0.5161], ["Zr", 0.519, 0.5631, 0.6201], ["O", 0.4188, 0.1911, 0.702], ["O", 0.2815, 0.2519, 0.4832], ["O", 0.9285, 0.5037, 0.5406], ["O", 0.6804, 0.5418, 0.5194], ["O", 0.8697, 0.7769, 0.3977], ["Zr", 0.8412, 0.4146, 0.3907], ["Zr", 0.3176, 0.8988, 0.3293], ["Zr", 0.4822, 0.3724, 0.5172], ["Al", 0.9241, 0.3931, 0.8452], ["O", 0.3717, 0.9721, 0.5079], ["O", 0.4339, 0.3581, 0.5984], ["O", 0.1961, 0.5544, 0.7766], ["Zr", 0.1827, 0.5929, 0.3965], ["O", 0.6588, 0.2575, 0.361], ["Zr", 0.8132, 0.9159, 0.6547], ["Zr", 0.2754, 0.8873, 0.7914], ["O", 0.9174, 0.7157, 0.6057], ["O", 0.2445, 0.0865, 0.5714], ["O", 0.1085, 0.25, 0.3838], ["O", 0.3607, 0.5605, 0.8449], ["O", 0.4982, 0.2198, 0.4789], ["Zr", 0.004, 0.3535, 0.5532], ["O", 0.3658, 0.3276, 0.7914], ["O", 0.6679, 0.0612, 0.7587], ["Zr", 0.5432, 0.282, 0.6351], ["O", 0.2186, 0.3556, 0.2328], ["Al", 0.5592, 0.8922, 0.7342], ["O", 0.9265, 0.9557, 0.5782], ["O", 0.7873, 0.521, 0.4359], ["O", 0.7631, 0.3021, 0.4714], ["O", 0.2756, 0.5036, 0.4379], ["O", 0.6415, 0.6345, 0.3424], ["O", 0.8991, 0.3012, 0.7349], ["Al", 0.9946, 0.6746, 0.5534], ["O", 0.6961, 0.7425, 0.6086], ["O", 0.7315, 0.7928, 0.5018], ["Zr", 0.0587, 0.4962, 0.7158], ["O", 0.6892, 0.0036, 0.6474], ["O", 0.226, 0.9291, 0.6521], ["Al", 0.2523, 0.0702, 0.6894], ["O", 0.9241, 0.737, 0.5036], ["Al", 0.2952, 0.9645, 0.5814], ["Zr", 0.618, 0.148, 0.5203], ["O", 0.9434, 0.1825, 0.2847], ["O", 0.6329, 0.7509, 0.8335], ["O", 0.8824, 0.9588, 0.7856], ["O", 0.1241, 0.9848, 0.4689], ["Al", 0.5082, 0.5, 0.3042], ["O", 0.1735, 0.3831, 0.7098], ["Zr", 0.8928, 0.1576, 0.7845], ["O", 0.1698, 0.7623, 0.2853], ["O", 0.9148, 0.5556, 0.6904], ["O", 0.4978, 0.6393, 0.2696], ["O", 0.4502, 0.0354, 0.3892], ["O", 0.829, 0.1596, 0.3847], ["Al", 0.325, 0.5608, 0.5059], ["Zr", 0.7423, 0.4892, 0.7318], ["Al", 0.3261, 0.715, 0.6458], ["O", 0.6093, 0.4786, 0.673], ["Zr", 0.039, 0.7935, 0.4335], ["Zr", 0.8066, 0.211, 0.6581], ["O", 0.1607, 0.7978, 0.5565], ["O", 0.1956, 0.917, 0.3807], ["Al", 0.7448, 0.7895, 0.7785], ["Zr", 0.2211, 0.376, 0.7885], ["O", 0.8703, 0.473, 0.3036], ["O", 0.083, 0.1763, 0.7816], ["Al", 0.8307, 0.7768, 0.5572], ["O", 0.4488, 0.5437, 0.5396], ["O", 0.7784, 0.8952, 0.3187], ["O", 0.3729, 0.2175, 0.3802], ["O", 0.9703, 0.4956, 0.9016], ["Zr", 0.3265, 0.0734, 0.4435], ["O", 0.5058, 0.4737, 0.4394], ["O", 0.1189, 0.7515, 0.7495], ["Al", 0.9783, 0.245, 0.4256], ["O", 0.4852, 0.0822, 0.6033], ["Al", 0.3129, 0.6765, 0.8211], ["O", 0.9227, 0.1165, 0.6871], ["Al", 0.094, 0.2495, 0.6613], ["O", 0.3429, 0.4262, 0.3318], ["Al", 0.9998, 0.6547, 0.3037], ["Al", 0.8153, 0.7642, 0.3293], ["O", 0.0022, 0.3618, 0.6393], ["Zr", 0.0412, 0.759, 0.6751], ["O", 0.5988, 0.765, 0.4148], ["O", 0.7961, 0.2243, 0.5748], ["Al", 0.7695, 0.4444, 0.508], ["Al", 0.5271, 0.9491, 0.6154], ["O", 0.3686, 0.7544, 0.3548], ["O", 0.6661, 0.821, 0.7212], ["O", 0.369, 0.8147, 0.5864], ["Zr", 0.1264, 0.3322, 0.304], ["O", 0.1471, 0.1345, 0.6829], ["O", 0.4224, 0.8219, 0.7824], ["O", 0.6324, 0.0333, 0.4528], ["O", 0.1567, 0.6483, 0.6597], ["O", 0.699, 0.2998, 0.6771], ["O", 0.3939, 0.6084, 0.6504], ["O", 0.0057, 0.4136, 0.4225], ["O", 0.549, 0.3772, 0.2928], ["O", 0.174, 0.7209, 0.457], ["Zr", 0.695, 0.6434, 0.4439], ["O", 0.0312, 0.3261, 0.8311], ["O", 0.9241, 0.5013, 0.7911], ["O", 0.9978, 0.2129, 0.4933], ["O", 0.2373, 0.7635, 0.8524], ["Al", 0.6298, 0.1717, 0.797], ["O", 0.1791, 0.5227, 0.5403], ["Zr", 0.5617, 0.7819, 0.3392], ["O", 0.1295, 0.4977, 0.3244], ["O", 0.9531, 0.8799, 0.6968], ["O", 0.0154, 0.6307, 0.3759], ["Al", 0.0439, 0.0255, 0.7452], ["H", 0.4162, 0.1107, 0.2497], ["H", 0.1607, 0.2972, 0.2044], ["H", 0.4182, 0.6127, 0.2478], ["H", 0.787, 0.444, 0.2839], ["H", 0.6706, 0.794, 0.8676], ["H", 0.9761, 0.5978, 0.7981], ["H", 0.4584, 0.5975, 0.8479], ["H", 0.0455, 0.5853, 0.8956]]}, "structure_after_r2scan": {"lattice_angstrom": [[11.424, 0.0, 0.0], [-5.712, 9.894, 0.0], [0.0, 0.0, 24.638]], "sites_fractional": [["W", 0.1763, 0.673, 0.0618], ["Se", 0.8412, 0.3378, 0.9948], ["Se", 0.8436, 0.3397, 0.13], ["W", 0.3428, 0.006, 0.0619], ["Se", 0.0096, 0.6748, 0.995], ["Se", 0.0099, 0.6728, 0.1302], ["W", 0.1774, 0.1731, 0.0612], ["Se", 0.8436, 0.8398, 0.9943], ["Se", 0.842, 0.8389, 0.1301], ["W", 0.3426, 0.506, 0.0609], ["Se", 0.0093, 0.1727, 0.9939], ["Se", 0.0102, 0.173, 0.129], ["W", 0.5098, 0.8398, 0.0618], ["Se", 0.1757, 0.5065, 0.9934], ["Se", 0.177, 0.5068, 0.1293], ["W", 0.5112, 0.3399, 0.0608], ["Se", 0.1761, 0.0053, 0.994], ["Se", 0.1772, 0.0076, 0.13], ["W", 0.6767, 0.6726, 0.0616], ["Se", 0.3436, 0.3396, 0.993], ["Se", 0.3462, 0.3404, 0.1279], ["W", 0.8425, 0.0055, 0.062], ["Se", 0.5102, 0.6735, 0.9937], ["Se", 0.5089, 0.6718, 0.129], ["W", 0.6762, 0.1718, 0.0625], ["Se", 0.3431, 0.8396, 0.994], ["Se", 0.3431, 0.8394, 0.1298], ["W", 0.8433, 0.5062, 0.0619], ["Se", 0.5104, 0.1716, 0.9939], ["Se", 0.5093, 0.1734, 0.1296], ["W", 0.0099, 0.8404, 0.0627], ["Se", 0.6782, 0.507, 0.9934], ["Se", 0.6761, 0.5058, 0.1295], ["W", 0.0098, 0.3402, 0.0616], ["Se", 0.6766, 0.0063, 0.9941], ["Se", 0.6761, 0.0051, 0.1302], ["O", 0.9055, 0.7266, 0.2877], ["O", 0.4425, 0.0873, 0.8054], ["Zr", 0.6008, 0.8605, 0.4884], ["O", 0.7734, 0.2311, 0.8399], ["Zr", 0.3105, 0.3484, 0.4084], ["O", 0.6185, 0.3191, 0.7805], ["O", 0.7717, 0.6541, 0.7646], ["O", 0.6069, 0.9669, 0.5526], ["O", 0.447, 0.8648, 0.6809], ["Al", 0.4351, 0.2301, 0.7739], ["O", 0.4197, 0.0892, 0.2884], ["O", 0.6355, 0.3267, 0.5593], ["O", 0.4009, 0.7353, 0.493], ["Al", 0.8086, 0.0626, 0.3239], ["Zr", 0.1028, 0.1051, 0.5371], ["O", 0.108, 0.2506, 0.5881], ["Al", 0.6267, 0.0929, 0.3879], ["O", 0.1929, 0.0111, 0.7598], ["O", 0.6225, 0.9871, 0.3309], ["Al", 0.5005, 0.2385, 0.3335], ["Al", 0.2833, 0.7848, 0.5166], ["Zr", 0.5181, 0.5615, 0.6203], ["O", 0.4181, 0.1874, 0.7024], ["O", 0.2794, 0.2487, 0.4833], ["O", 0.9253, 0.5014, 0.541], ["O", 0.6765, 0.5378, 0.52], ["O", 0.8662, 0.7741, 0.3988], ["Zr", 0.8376, 0.41, 0.3917], ["Zr", 0.3151, 0.8972, 0.3296], ["Zr", 0.4782, 0.3676, 0.5177], ["Al", 0.9228, 0.3937, 0.8471], ["O", 0.3678, 0.9691, 0.5088], ["O", 0.4332, 0.3559, 0.5988], ["O", 0.1907, 0.5511, 0.7776], ["Zr", 0.1808, 0.5909, 0.396], ["O", 0.6528, 0.2534, 0.3622], ["Zr", 0.8106, 0.9152, 0.6553], ["Zr", 0.2706, 0.8852, 0.7937], ["O", 0.9149, 0.7144, 0.6067], ["O", 0.2424, 0.0838, 0.5725], ["O", 0.1067, 0.2487, 0.3834], ["O", 0.3567, 0.5578, 0.8458], ["O", 0.4966, 0.2165, 0.4795], ["Zr", 0.0028, 0.3528, 0.5532], ["O", 0.3616, 0.3256, 0.7902], ["O", 0.664, 0.0568, 0.7625], ["Zr", 0.5434, 0.2809, 0.6358], ["O", 0.2229, 0.3507, 0.2339], ["Al", 0.5553, 0.8894, 0.7362], ["O", 0.9248, 0.9548, 0.5782], ["O", 0.7835, 0.5175, 0.4363], ["O", 0.7613, 0.3, 0.4719], ["O", 0.2729, 0.5017, 0.4388], ["O", 0.6388, 0.6332, 0.343], ["O", 0.8982, 0.2935, 0.7357], ["Al", 0.991, 0.6718, 0.5544], ["O", 0.6945, 0.741, 0.6087], ["O", 0.7289, 0.7898, 0.5023], ["Zr", 0.0555, 0.4922, 0.7159], ["O", 0.6854, 0.003, 0.6492], ["O", 0.2228, 0.926, 0.6532], ["Al", 0.2506, 0.0681, 0.6902], ["O", 0.9207, 0.7338, 0.5043], ["Al", 0.2926, 0.9606, 0.5825], ["Zr", 0.617, 0.1454, 0.5211], ["O", 0.94, 0.1807, 0.285], ["O", 0.6314, 0.7494, 0.8336], ["O", 0.8798, 0.9582, 0.7851], ["O", 0.1218, 0.9814, 0.47], ["Al", 0.5058, 0.5003, 0.3035], ["O", 0.1715, 0.3828, 0.7096], ["Zr", 0.8871, 0.1551, 0.7893], ["O", 0.167, 0.7578, 0.2874], ["O", 0.9129, 0.5536, 0.6903], ["O", 0.4969, 0.6405, 0.2698], ["O", 0.4453, 0.0273, 0.3915], ["O", 0.8262, 0.159, 0.3851], ["Al", 0.3227, 0.5592, 0.5065], ["Zr", 0.7411, 0.4868, 0.7325], ["Al", 0.3236, 0.7141, 0.6467], ["O", 0.6087, 0.4766, 0.6733], ["Zr", 0.0366, 0.7901, 0.434], ["Zr", 0.8063, 0.2095, 0.6581], ["O", 0.1567, 0.7949, 0.5569], ["O", 0.1914, 0.9143, 0.3813], ["Al", 0.743, 0.7881, 0.7786], ["Zr", 0.2176, 0.3747, 0.7891], ["O", 0.8666, 0.4686, 0.3047], ["O", 0.077, 0.1767, 0.7812], ["Al", 0.8296, 0.7769, 0.5576], ["O", 0.4457, 0.5404, 0.5401], ["O", 0.776, 0.8938, 0.3207], ["O", 0.3717, 0.2152, 0.3809], ["O", 0.9747, 0.5047, 0.9005], ["Zr", 0.3241, 0.0697, 0.4441], ["O", 0.5026, 0.4704, 0.4402], ["O", 0.1136, 0.7506, 0.7513], ["Al", 0.977, 0.2438, 0.4254], ["O", 0.4838, 0.0812, 0.6042], ["Al", 0.3072, 0.6727, 0.8225], ["O", 0.9236, 0.115, 0.6818], ["Al", 0.0951, 0.2489, 0.6608], ["O", 0.3428, 0.4272, 0.3331], ["Al", 0.9963, 0.6498, 0.3047], ["Al", 0.813, 0.7627, 0.3302], ["O", 0.0, 0.3624, 0.639], ["Zr", 0.0374, 0.7576, 0.6769], ["O", 0.5924, 0.7596, 0.4162], ["O", 0.7952, 0.221, 0.5746], ["Al", 0.7663, 0.4414, 0.5084], ["Al", 0.5244, 0.9478, 0.6167], ["O", 0.3658, 0.7523, 0.3561], ["O", 0.6618, 0.8184, 0.722], ["O", 0.3645, 0.8161, 0.5879], ["Zr", 0.1234, 0.3289, 0.3028], ["O", 0.1496, 0.1369, 0.684], ["O", 0.4163, 0.8181, 0.7834], ["O", 0.631, 0.032, 0.454], ["O", 0.1551, 0.6469, 0.6617], ["O", 0.6995, 0.2991, 0.678], ["O", 0.3939, 0.6093, 0.6498], ["O", 0.0034, 0.4116, 0.4231], ["O", 0.5465, 0.3774, 0.2924], ["O", 0.1714, 0.718, 0.4574], ["Zr", 0.6917, 0.6403, 0.4447], ["O", 0.0275, 0.3237, 0.8336], ["O", 0.9194, 0.4963, 0.7908], ["O", 0.9976, 0.2129, 0.4933], ["O", 0.2317, 0.7598, 0.8536], ["Al", 0.6256, 0.1696, 0.7994], ["O", 0.1773, 0.524, 0.541], ["Zr", 0.5589, 0.7792, 0.3402], ["O", 0.1281, 0.495, 0.3242], ["O", 0.9521, 0.8819, 0.6968], ["O", 0.0117, 0.6259, 0.3768], ["Al", 0.0421, 0.0269, 0.7455], ["H", 0.4148, 0.1099, 0.2508], ["H", 0.1736, 0.2921, 0.204], ["H", 0.4191, 0.6172, 0.2473], ["H", 0.7852, 0.4383, 0.2835], ["H", 0.6677, 0.7798, 0.8693], ["H", 0.9717, 0.5929, 0.7984], ["H", 0.4543, 0.5946, 0.8488], ["H", 0.0489, 0.5945, 0.893]]}, "definitions": "The barrier for holes is the channel's valence edge less the insulator's, and that for electrons is the insulator's conduction edge less the channel's. By our own rule, the glass's valence edge passes over one filled level for every 20 anions, which in oxides usually puts it 0.2 to 0.7 eV under the highest, and with nitrogen can put it further. Its conduction edge passes over up to as many empty levels that are spread over fewer than ten atoms.", "run_times": ["r²SCAN and HSE06 on the channel in our DFT code, 2 runs (3 to 12 atoms): 24 to 45 s each on 16 vCPUs (AMD EPYC, Intel Xeon).", "melt, quench and vibrations of the glass with PET-MAD, 6 runs (110 atoms): 1,083 to 4,447 s each on 4 vCPUs (AMD EPYC, Intel Xeon).", "r²SCAN relaxation of the glass in our DFT code, 6 runs (110 atoms): 102 to 348 s each on 16 vCPUs (AMD EPYC, Intel Xeon).", "levels of the glass in our DFT code, once with HSE06 and twice with dielectric-dependent PBE0, 6 runs (110 atoms): 188 to 1,112 s each on 16 vCPUs (AMD EPYC, Intel Xeon).", "melt and quench of the film with PET-MAD, 16 runs (144 atoms): 2,240 to 4,421 s each on 4 vCPUs (AMD EPYC).", "relaxation of the sheet on the film with PET-MAD and D3, 16 runs (180 atoms): 433 to 781 s each on 4 vCPUs (AMD EPYC).", "r²SCAN+rVV10 relaxation of the stack in our DFT code, 16 runs (180 atoms): 71 to 317 s each on 16 vCPUs (AMD EPYC, Intel Xeon)."]}